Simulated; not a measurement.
{"formula": "ThPu2O6", "space_group": "P-3m1", "property": "relaxed structure and formation energy", "method": {"name": "r²SCAN", "program": "dft", "known_error": "On compounds of Pa to Cm in our tests, with or without rVV10, it missed over 50 measured formation enthalpies by 0.07 to 0.08 eV per atom and 147 volumes by 2.2% on average."}, "notes": ["A learned potential took the relaxation's first steps, and DFT finished it. No distortion of lower symmetry was looked for, except any that an order of spins or orbitals brings, so the crystal may be unstable against one.", "The values with spin–orbit coupling rest on a further run, with no atom moved and the spins started along c. All the others leave it out. With Pa to Cm we haven't tested the coupling's effect on the formation energy against measurement, and it can differ much between functionals and between programs.", "The hull is built from a list of measured and predicted phases of these elements, in the same method. Most of those were relaxed by a learned potential and then loosely by DFT, which in a few left the potential's cell as it was.", "In our tests the cohesive energies of Th to Cm missed by up to 1 eV per atom.", "The density takes Pu's mass number as 244.", "A label such as O1 counts that element's sites, in the structure's order.", "The formation energy is relative to fcc Th, distorted δ-Pu (not its usual form, antiferromagnetic in r²SCAN, unlike the real metal) and O₂ molecules.", "A partly filled 5f shell has several states in r²SCAN, and a calculation can end in one that is up to 0.1 eV per atom above the lowest, with another gap and another ranking of the magnetic orders.", "The moments on plutonium are the spins alone, without the orbital moment, which opposes the spin and is usually as large or larger. The real moments on plutonium, and their order, may be quite different, or they may vanish.", "Thorium and plutonium have no stable isotopes, so this crystal is radioactive.", "r²SCAN can choose the wrong magnetic order, or give one to a crystal that really has none."], "caution": "Some of these results are doubtful; see the notes after them.", "structure": {"cell": {"a": 3.859, "c": 9.537}, "sites": [["Th", "1a", 0, 0, 0], ["Pu", "2d", "1/3", "2/3", 0.337], ["O", "2c", 0, 0, 0.2585], ["O", "2d", "1/3", "2/3", 0.0878], ["O", "2d", "1/3", "2/3", 0.5851]], "relaxed_in": "r²SCAN", "before_relaxation": {"source": "a guess, made by putting other elements into another crystal's structure, and relaxing or resizing it with learned potentials", "space_group": "P-3m1", "cell": {"a": 3.871, "c": 9.455}, "sites": [["Th", "1a", 0, 0, 0], ["Pu", "2d", "1/3", "2/3", 0.3387], ["O", "2c", 0, 0, 0.2597], ["O", "2d", "1/3", "2/3", 0.0887], ["O", "2d", "1/3", "2/3", 0.5806]]}}, "values": {"formation_energy_eV_per_atom": -3.771, "energy_above_hull_meV_per_atom": 14, "cohesive_energy_eV_per_atom": 7.04, "band_gap_eV": 0.7, "gap_is_direct": false, "least_direct_gap_eV": 1.16, "density_g_per_cm3": 11.02, "volume_Å3_per_atom": 13.67, "magnetic_order": "ferromagnetic", "kind_of_order_is_decided_in_this_method": false, "net_moment_μB_per_formula_unit": 8.0, "formation_energy_with_spin_orbit_eV_per_atom": -3.79, "band_gap_with_spin_orbit_eV": 0.7, "dimensions_of_bonding": 3, "is_polar": false, "nearest_neighbours_Å": {"Pu–O": 2.35, "Th–O": 2.38}, "neighbours": {"Th": "8 O (6 at 2.38 and 2 at 2.47 Å) [ThO₈ cube]", "Pu": "8 O (6 at 2.35, 1 at 2.37 and 1 at 2.38 Å) [PuO₈ cube]", "O1": "3 Pu at 2.35 Å and 1 Th at 2.47 Å", "O2": "1 Pu at 2.38 Å and 3 Th at 2.38 Å", "O3": "4 Pu (3 at 2.35 and 1 at 2.37 Å)"}, "shortest_distances_of_other_pairs_Å": {"Pu–Pu": 3.82, "Th–Th": 3.86, "Th–Pu": 3.91}, "lowest_mixture_of_other_formulas": [{"formula": "PuO2", "space_group": "Fm-3m", "share_of_atoms": 0.667, "formation_energy_eV_per_atom": -3.581, "structure_is_from": "the Materials Project"}, {"formula": "ThO2", "space_group": "Fm-3m", "share_of_atoms": 0.333, "formation_energy_eV_per_atom": -4.194, "structure_is_from": "the Materials Project"}], "energy_above_that_mixture_meV_per_atom": 14}, "notes_on_the_results": {"notes": ["A run with spin–orbit coupling can settle in several states, so it was started both afresh and from the saved density of a run without the coupling. The start from the density gives the values with the coupling, since it ended 151 meV per Pu atom below the fresh start, which had no gap, or one under 0.05 eV. These starts can't rule out a still lower state. Each run that read the density was on the DFT code, and its time includes a repeat of the run that saved it.", "Another state ties with parallel spins, which are shown by convention.", "Through its 8 O, Th shares edges with 6 Th and 6 Pu. Through its 8 O, Pu shares edges with 3 Th and 9 Pu.", "Another structure of this formula, one built by analogy with a form of Ce₂ThO₆, in space group Immm, lies 3 meV per atom above the crystal, which counts as a tie, and has nearly the same volume.", "The relaxed crystal is itself among the listed phases, one built by analogy with a form of Ce₂ThO₆.", "The magnetic order is undecided, since the lowest states are too close to rank with confidence.", "The band gap is indirect, from Γ to K. Both edges of the gap belong to the majority spin. The least direct gap within one spin lies at a point near k = (0.21, 0.21, 0.48). r²SCAN puts the filled 5f levels of plutonium too high and the empty ones too low, so the real gap may be much wider than r²SCAN's, as it was by 1.5 to 2 eV in our tests of three dioxides. Here k is in the reciprocal axes of the conventional cell."]}, "run_times": {"relaxation_and_ground_state": ["The learned potential PET-OMat, first guess at the structure, which DFT may not use (9 atoms): 9 s on 4 vCPUs (Intel Xeon).", "r²SCAN single point, 7 runs (spin-polarised): from 11 s (18 atoms, 128 k-points, light settings) to 76 s (9 atoms, 400 k-points) on 4 vCPUs, summing to 3.8 min.", "r²SCAN single point, 8 runs (spin-polarised): from 18 s (18 atoms, 200 k-points) to 5.3 min (18 atoms, 128 k-points, light settings) on 16 vCPUs (Intel Xeon), summing to 14 min.", "r²SCAN relaxation (9 atoms, 144 k-points, spin-polarised, 8 steps): 2.5 min on 4 vCPUs (Intel Xeon).", "r²SCAN relaxation (18 atoms, 72 k-points, spin-polarised, 8 steps): 2.2 min on 16 vCPUs (Intel Xeon).", "r²SCAN single point with band energies (9 atoms, 400 k-points, bands at 141 k-points, spin-polarised): 28 s on 16 vCPUs (Intel Xeon).", "r²SCAN single point with band energies, 2 runs (9 atoms, spin-polarised): 49 s (144 k-points, bands at 16 k-points) and 70 s (400 k-points, bands at 21 k-points) on 4 vCPUs (Intel Xeon).", "r²SCAN+SOC single point with band energies (9 atoms, 144 k-points, bands at 16 k-points): 42 s on 16 vCPUs (Intel Xeon).", "r²SCAN+SOC single point with band energies (9 atoms, 144 k-points, bands at 16 k-points): 2.0 min on 4 vCPUs (Intel Xeon).", "Together these used 5.3 vCPU-hours."]}}